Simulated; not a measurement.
{"fragment": "CH3C(O)C(CH)CH2", "formula": "C5H6O", "face": "Ru(10-11)", "about": "Part of a network of reactions for the thermal atomic layer deposition of Ru on itself. The slab was cut from the crystal at rev-vdW-DF2's lattice (a = 2.711, c = 4.276 Å), and is 6.5 Å thick, with its lowest 50% of atoms held. In rev-vdW-DF2 its surface energy is 10% above that of the lowest face that was tried, (0001). In rev-vdW-DF2's tests of this slab with Cl, CO and an adatom, a finer k-mesh than the energies' moved an energy of adsorption by up to 0.02 eV (1.0%), a wider cell (where the site was the same) by 0.008 eV (0.4%), and more held layers by 0.09 eV (4.8%), where the percentages are of those energies' mean size.", "method": "Plane-wave PAW DFT. rev-vdW-DF2 made the structures and vibrations, from starts that learned potentials proposed, and r²SCAN+rVV10, optB88-vdW and RPBE are single points on those structures. optB88-vdW is close kin to rev-vdW-DF2, so their agreement shows little, and RPBE has no dispersion, so it binds large fragments too weakly. A star marks what is adsorbed. Each fragment is alone in its cell on a clean face, where a film that grows is crowded and rough. Energies are electronic, with no zero-point energy unless they say so. The slab is Ru56, with its lowest 28 atoms held, in a cell of 0.93 nm² by 22.5 Å, with a dipole correction. Its k-mesh is 2×2 shifted for structures and 3×3 for energies, which are extrapolated from a Gaussian smearing of 0.2 eV. Each energy had a search for lower electronic states. rev-vdW-DF2's also tested for a magnet, and the other methods have spin only where it found one. Free molecules and solids were relaxed in rev-vdW-DF2 too, in cells and meshes of their own, and each method has one cutoff for them and the slab. Atoms count as bonded within 1.22 times the sum of their covalent radii plus 0.1 Å, and hollows of different stacking aren't told apart. Wavenumbers are with the slab held still, so by the reduced mass the stretch of a bond to one of its atoms is too low, by up to about half where that atom is much the lighter.", "search": "The learned potential PET-MAD relaxed 112 starts, which were made by docking it at random sites. It then tried 96 changes to the lowest. Another learned potential relaxed 144 more starts. DFT relaxed 5 of the proposed structures.", "known_errors": ["Against 9 binding energies of H, O and small molecules on Ru, Rh and Ir, derived from measurements, the mean absolute error was 0.33 eV (29% of the mean size) in rev-vdW-DF2, 0.49 (43%) in r²SCAN+rVV10, 0.33 (29%) in optB88-vdW and 0.29 (25%) in RPBE. In rev-vdW-DF2, all of them were too strong. RPBE's error is mostly that of NH₃ and two alkanes, which it binds too weakly or not at all. In rev-vdW-DF2, 7 differences between them of over 0.2 eV (0.61 on average) were 25% off, and 100% had the right sign. So rev-vdW-DF2 missed our pass mark (0.2 eV and 25%, with differences under 50% off and 85% right in sign). Trends between faces are barely tested. No measured case had a halogen, a precursor or a large ligand, or was on Mo or a compound.", "A random 75 early fragments were searched again, about three times as hard and from another seed. In rev-vdW-DF2 that found a state over 0.1 eV lower (3% of a mean formation energy) in 6 of them, by at most 0.8 eV. The larger ones among them had had about 50 to 65 starts on PET-MAD, where later ones have 112."], "first_starts_that_became_something_else_on_PET-MAD": {"CH3C(CH)(O)CCH2*": 1, "cyclo[C(C(CH3)(O))CH2CH]*": 1, "CH3C(O)C(C)CH2* + H*": 1}, "formation_energy_eV": {"reaction": "5 CH4(g) + H2O(g) → CH3C(O)C(CH)CH2* + 8 H2(g)", "rev-vdW-DF2": 3.28, "r²SCAN+rVV10": 3.66, "optB88-vdW": 3.37, "RPBE": 5.74, "range": "2.46 eV, 61% of their mean size (0.38 eV without RPBE)", "signs": "agree"}, "in_rev-vdW-DF2": {"bonded": "C to 2 Ru (×2); C to 1 Ru (×2); O to 2 Ru", "bonds_to_the_slab_Å": {"C1–Ru(s)": [2.08, 2.1], "C3–Ru(s)": [2.35, 2.42], "C4–Ru(s)": [2.15], "C7–Ru(s)": [2.1], "O12–Ru(s)": [2.12, 2.28]}, "own_bonds_Å": {"C1–C3": 1.49, "C3–C4": 1.46, "C3–C7": 1.5, "C7–C8": 1.51, "C7–O12": 1.4}, "bader_charge_e": -1.03, "bader_charges_e": {"C1": -0.36, "C3": -0.12, "C4": -0.17, "C7": 0.4, "C8": 0.03, "O12": -0.98}, "work_function_eV": {"clean": 5.2, "with_it": 4.63}, "d_band_centre_of_the_bonded_atoms_when_clean_eV": -1.38, "largest_move_of_a_slab_atom_Å": 0.09, "wavenumbers_cm-1": "127 155 178 215 227 303 331 343 386 420 469 498 553 565 599 682 706 874 897 934 998 1033 1075 1096 1196 1228 1339 1388 1405 1417 2869 2907 2967 2975 3024 3065", "poses_and_their_eV_above_it_on_the_structures_mesh": [["C to 2 Ru (×2); C to 1 Ru (×2); O to 2 Ru", 0.0], ["C to 2 Ru (×3); C to 1 Ru; O to 2 Ru", 0.16], ["C to 3 Ru; C to 2 Ru; C to 1 Ru (×2); O to 2 Ru", 0.32], ["C to 3 Ru; C to 2 Ru; C to 1 Ru (×2); O to 2 Ru", 0.35], ["C to 2 Ru (×2); C to 1 Ru (×2); O to 2 Ru", 0.41]], "structure_Å": "C1 0.00 0.00 1.42; H2 -0.63 -0.06 2.33; C3 1.47 -0.04 1.61; C4 2.14 -1.30 1.90; H5 1.51 -2.09 2.31; H6 3.14 -1.24 2.34; C7 2.23 1.25 1.74; C8 1.73 2.26 2.74; H9 2.15 3.26 2.53; H10 0.64 2.33 2.71; H11 2.05 1.96 3.75; O12 3.63 1.17 1.70; Ru(s) -0.77 1.38 0.07; Ru(s) -0.75 -1.42 0.07; Ru(s) 1.92 -1.41 -0.24; Ru(s) 1.86 1.37 -0.32; Ru(s) 4.19 0.02 0.01; Ru(s) 4.14 2.68 0.06"}, "run_times": ["a search for a fragment's poses with the learned potential PET-MAD (68 atoms): 698 s on 16 vCPUs (Intel Xeon).", "relaxations with a learned potential, and not DFT (68 atoms): 25 s on one shared H100.", "rev-vdW-DF2 relaxation of a slab, 6 runs (56 to 68 atoms): 27 to 140 s each on 16 vCPUs (AMD EPYC, Intel Xeon).", "rev-vdW-DF2 single point on a slab, with a search for lower electronic states, 3 runs (56 to 68 atoms): 19 to 485 s each on 16 vCPUs (AMD EPYC, Intel Xeon).", "r²SCAN+rVV10 single point on a slab, with a search for lower electronic states, 2 runs (56 to 68 atoms): 118 to 134 s each on 16 vCPUs (AMD EPYC).", "optB88-vdW single point on a slab, with a search for lower electronic states, 2 runs (56 to 68 atoms): 45 to 112 s each on 16 vCPUs (AMD EPYC, Intel Xeon).", "RPBE single point on a slab, with a search for lower electronic states, 2 runs (56 to 68 atoms): 29 to 65 s each on 16 vCPUs (AMD EPYC, Intel Xeon).", "rev-vdW-DF2 force constants of an adsorbate by finite differences in the DFT code, 2 runs (68 atoms): 579 to 1,446 s each on 16 vCPUs (AMD EPYC, Intel Xeon)."]}